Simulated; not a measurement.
{"formula": "NdMn12", "space_group": "I-4m2", "property": "optical response and colour of a metal", "method": {"name": "r²SCAN", "program": "our DFT code", "known_error": "In our tests on 21 metals, its reflectance near 633 nm missed the measured one by 4 percentage points in the median, but by 19 to 28 in copper, TiN and AuAl₂, and in an earlier test by 38 in VN."}, "notes": ["The spectrum is that of independent particles, without local fields or spin–orbit coupling. The free electrons' damping isn't calculated, but taken as 0.1 eV. The transitions between bands are smeared by 0.1 eV, and their lifetimes, which would smooth peaks and dips, are left out.", "A reflectance is a flat surface's at normal incidence, and the colour is that of its mirror reflection in daylight. They and ε are means over polarisations. The film is free-standing and has that mean ε, and the sunlight is AM1.5G. The sphere is far smaller than the wavelength, and a value for a range is a mean over photon energy.", "These are the figures of the magnetic order that is given, and can change much with that order. The plasma energy and colour can be far off if the moments are false. The 4f electrons of Nd are held in the core, so every transition from or to them is missing.", "The lowest plasmon is taken as the first energy at which ε₁ rises through zero with an ε₂ under 2, or under 5 if that zero is sharp. The strongest peak of energy loss can lie far higher. Over 8 eV ε₁ often grazes zero, so the plasmon can be many eV wide, and another zero could have counted. Its energy hasn't been tested against measurement.", "The remaining notes are on the crystal's structure and ground state.", "Nd is calculated as trivalent, with its 4f electrons held in the core, so their moment and levels are left out. Its PAW file is pslibrary's, regenerated with an added f projector that was set by agreement with VASP.", "r²SCAN can give a metal moments that are too large, or that the real one lacks, and can choose the wrong order.", "r²SCAN's large moments on Mn made several metals' volumes over 5% too large in our tests."], "caution": "The crystal's structure or ground state is in some doubt; see the notes after the results.", "values": {"unscreened_plasma_energy_of_free_electrons_eV": 1.18, "least_unscreened_plasma_energy_over_polarisations_eV": 0.89, "polarisation_of_plasmon_and_onset": "along c", "lowest_plasmon_eV": 13.0, "interband_onset_eV": null, "reflectance_percent": {"450 nm": 47, "550 nm": 46, "633 nm": 50, "650 nm": 50}, "permittivity_at_633_nm": {"ε1": 2.5, "ε2": 18}, "interband_ε2": {"0.5 eV": 35, "0.75 eV": 43, "1 eV": 34, "1.25 eV": 31, "1.5 eV": 26, "2 eV": 18, "3 eV": 14, "5 eV": 8.2}, "colour_CIELAB": {"L*": 74, "a*": 2, "b*": 1, "C*": 2}, "sunlight_absorbed_by_an_opaque_piece_percent": 47, "daylight_through_a_10_nm_film_percent": 28, "width_of_hyperbolic_range_eV": 0.0, "absorption_of_a_small_sphere_in_water_um2_per_um3": {"400 to 700 nm": 15, "700 to 1350 nm": 4.8}, "mean_interband_ε2_from_800_to_2500_nm": 35}, "structure": {"cell": {"a": 9.167, "c": 5.069}, "sites": [["Nd", "2a", 0, 0, 0], ["Mn", "8h", 0.2455, 0.7455, 0.25], ["Mn", "8i", 0.2306, 0, 0.528], ["Mn", "8i", 0.3533, 0, 0.0384]], "relaxed_in": "r²SCAN", "starting_structure": "a measured one from the Crystallography Open Database"}, "ground_state": {"method": "r²SCAN", "program": "our DFT code", "energy_above_hull_meV_per_atom": 9, "magnetic_order_without_4f_moments": "antiferromagnetic", "kind_of_order_is_decided_in_this_method": false}, "notes_on_the_results": {"notes": ["The free electrons' plasma energy is 1.18 eV (0.9 across c and 1.6 along c). The plasmon is given for light polarised along c, where the crystal conducts best. That polarisation's ε₁ first rises through zero at 0.11 eV, but with an ε₂ of 150 that is too damped to count as a plasmon. The lowest zero that is sharp, or has little loss, is the plasmon at 13.00 eV.", "Up to 8 eV, the mean ε₂ of the transitions between bands has a local peak of 5.3 at 7.2 eV. For light polarised along c, the ε₂ of the transitions between bands is already over 1 at 0.3 eV, the lowest energy that is looked at, so no onset is given. A clear window, in which it stays under 1 just above the plasmon, is looked for only where the plasmon lies under 5 eV.", "The absorption of a small sphere of it in water has no strong, clear peak between 0.5 and 5 eV, but rises to 63 μm² per μm³ by 5 eV. The sphere's plasmon needs ε₁ near −3.5 and a small ε₂.", "From 6.71 eV to 6.98 eV, ε₁ is negative for one polarisation and positive for another, and that is the widest of several such stretches. But to count as hyperbolic it has to be larger in size than ε₂ in both, and no such range is 0.05 eV wide. Within that stretch it comes nearest at 6.84 eV, where ε is 0.58 + 4.8i across c and −2.0 + 4.0i along c.", "The remaining notes are on the crystal's structure and ground state.", "Its volume ends 18% larger than in the measured structure from which it began, which is beyond the usual error.", "The crystal's relaxation began in space group I4/mmm with 13 atoms in the primitive cell, and didn't keep that symmetry.", "The magnetic order is undecided, since the runs disagree on how the lowest states rank.", "Against the structure on which the magnetic orders were first compared, the lowest one's relaxation strains the crystal by up to 1.8% and shifts atoms by up to 0.20 Å."]}, "run_times": {"this_property": ["Our DFT code, r²SCAN single point with independent-particle optics (26 atoms, 250 k-points, 257 empty bands, spin-polarised): 1.8 h on 16 vCPUs (AMD EPYC)."]}}